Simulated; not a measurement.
{"formula": "Ti4MnPd3", "space_group": "P4/mmm", "property": "plasma frequency and Fermi velocity", "method": {"name": "r²SCAN", "program": "The DFT code and BoltzTraP2 26.3.1", "known_error": "In our tests on 28 metals, its plasma frequencies missed the measured ones by 13% in the median and were mostly too high, most of all in the magnets Fe and FeSn, at 1.7 and 2.6 times the measured."}, "notes": ["BoltzTraP2 interpolated the bands from 1584 irreducible k-points. The sums over the Fermi surface are at 300 K, without spin–orbit coupling. The plasma frequency is Drude's, unscreened. All electrons are taken to have one mean free path λ, which isn't calculated. Correlations that make electrons heavier are left out.", "These are the figures of the magnetic order that is given, and can change much with that order.", "The remaining notes are on the crystal's structure and ground state.", "r²SCAN can give a metal moments that are too large, or that the real one lacks, and can choose the wrong order."], "caution": "The crystal's structure or ground state is in some doubt; see the notes after the results.", "values": {"plasma_frequency_eV": 2.88, "rms_fermi_velocity_1e5_m_per_s": 2.56, "resistivity_times_mean_free_path_1e-16_ohm_m2": 16.9, "lowest_plasma_frequency_eV": 1.48, "highest_plasma_frequency_eV": 3.36, "resistivity_times_mean_free_path_along_best_axis_1e-16_ohm_m2": 12.5, "resistivity_times_mean_free_path_along_worst_axis_1e-16_ohm_m2": 57.7}, "structure": {"cell": {"a": 2.933, "c": 13.895}, "sites": [["Ti", "2g", 0, 0, 0.1037], ["Ti", "2g", 0, 0, 0.367], ["Mn", "1c", 0.5, 0.5, 0], ["Pd", "1d", 0.5, 0.5, 0.5], ["Pd", "2h", 0.5, 0.5, 0.2309]], "relaxed_in": "r²SCAN", "starting_structure": "a calculated one from the Alexandria database"}, "ground_state": {"method": "r²SCAN", "program": "dft", "energy_above_hull_meV_per_atom": 13, "magnetic_order": "antiferromagnetic", "kind_of_order_is_decided_in_this_method": false}, "notes_on_the_results": {"notes": ["The plasma frequency is 3.36 eV in the ab plane and 1.48 along c, with a root mean square of 2.88. On their own k-mesh, these sums have 0.72 states per eV and atom at the Fermi level.", "The resistivity times λ is 12.5 × 10⁻¹⁶ Ω m² in the ab plane and 57.7 along c, with a harmonic mean of 16.9.", "The remaining notes are on the crystal's structure and ground state.", "The magnetic order is undecided, since the lowest states are too close to rank with confidence."]}, "run_times": {"this_property": ["r²SCAN single point with band energies, 14 runs (16 atoms, 392 k-points, spin-polarised): from 39 s (bands at 55 k-points) to 84 s (bands at 317 k-points) on 16 vCPUs (AMD EPYC), summing to 15 min.", "BoltzTraP2, band interpolation and Boltzmann transport, 5 runs (16 atoms): from 5 s (30 bands, 55 irreducible k-points) to 38 s (32 bands, 1,584 irreducible k-points) on 4 vCPUs (AMD EPYC), summing to 69 s.", "Together these used 4.1 vCPU-hours."]}}